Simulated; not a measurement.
{"title": "HF breaking the Si–Si dimer bond of (*Ge)(*Si)(*SiH)SiF, with H₂O as the proton's relay, on Si(100)-(2×1), with one H on each dimer atom", "sort": "cleavage of a dimer bond", "process": "chemical etching, by neutral molecules or atoms in a vacuum, with no ions, light or solvent", "equation": "(*Ge)(*Si)(*SiH)SiF + HF(g) + H₂O(g) → (*Ge)(*Si)SiF₂ + *SiH₂ + H₂O(g)", "notation": "A star marks an atom that is bound to the rest of the solid, a dot a dangling bond, and (g) one molecule or atom in the gas.", "surface": "Si(100)-(2×1), with one H on each dimer atom. Ge took the place of one of the Si atoms that bind the reacting atom to the solid. On the reacting Si atom, F took the place of H.", "molecules": ["HF, hydrogen fluoride", "H₂O, water"], "series": [{"series": "A molecule breaks one of a surface atom's bonds (the etchant: HF; the surface: Si(100)-(2×1), with one H on each dimer atom; the site: 1; the bond: to *SiH (a dimer bond); the atom's end groups: F; the atom's bonds to the solid: 3; the atom's replaced neighbours: 1 Ge)", "what_changes": "the proton's relay", "here": "H₂O"}, {"series": "A molecule breaks one of a surface atom's bonds (the etchant: HF; the proton's relay: H₂O; the surface: Si(100)-(2×1), with one H on each dimer atom; the site: 1; the atom's end groups: F; the atom's bonds to the solid: 3; the atom's replaced neighbours: 1 Ge; the kind of bond: one to the solid)", "what_changes": "the bond", "here": "to *SiH (a dimer bond)"}, {"series": "A molecule breaks one of a surface atom's bonds (the etchant: HF; the proton's relay: H₂O; the surface: Si(100)-(2×1), with one H on each dimer atom; the site: 1; the atom's end groups: F; the atom's bonds to the solid: 3; the kind of bond: one to the solid)", "what_changes": "the atom's replaced neighbours, and where an atom has unlike bonds the one that breaks", "here": "1 Ge, bond to *SiH (a dimer bond)"}], "method": {"slab": "The slab was cut from the bulk crystal, with 7 atomic layers and an H-capped back. The lowest 2 layers and their H are held. For this record DFT relaxed all but the 32 held atoms of the slab's 80 (GeSi₅₅H₂₃F), in a periodic cell of 10.87 by 10.87 Å at 90° (1.18 nm²) that is 25 Å high.", "dft": "Plane-wave PAW DFT, with a cutoff of 570 eV (around which the plane waves fade out), a 2×2 mesh of k-points shifted from Γ by 0.5 and 0.5 of a step, Gaussian smearing of 0.01 eV and a dipole correction. Each gas is one molecule in a box, at the same cutoff. Structures were converged on r²SCAN+rVV10's own forces, to 0.03 eV/Å unless a doubt says otherwise, by our optimiser, in which a learned potential only chooses the next point. Each energy is then a single point with a search for lower electronic states, magnetic ones included. The values in HSE06-D3(BJ), rev-vdW-DF2, RPBE and ωB97M-V are such single points on r²SCAN+rVV10's structures, and not those methods' own minima or saddles. RPBE has no dispersion term, so can put a state that dispersion binds, as it does a large adsorbed molecule, far too high.", "search": "Paths were searched with the potential PET-MAD (PET-MAD-S 1.6, learned from r²SCAN without spin), with D3(BJ) added. From 1 choice of reacting atoms it relaxed 207 poses with the bonds half made, tried to climb from 28 of them to saddles, and drove the bonds from 16 other starts, and found 13 paths, repeats included. 8 of the lowest paths were then tried in DFT. The record gives one that runs downhill from the gas if there is one, and otherwise the lowest, preferring those without side reactions. Each saddle has a negative curvature in DFT, and was followed down on both sides. A lower path, or another reaction altogether, may exist. Any barrier between the gas and the path's start wasn't searched for in DFT. Beside those counts, a second search from 40 new starts, with another learned potential, offered DFT two further paths. The lowest product was also sought by a second search, from new starts. DFT also relaxed an adsorbed form that an earlier search had met on this surface, for this step or another. That gave the adsorbed complex.", "zero_point_terms": "They are harmonic, from the vibrations of 13 atoms at and around the reacting bonds, with all the others held.", "warnings": "The optimiser's points go through the program's interface for dynamics, which can warn of a trajectory's energy whenever the search jumps to an unrelated structure. A real change of electronic state at a given structure shows against its single point, and is then listed as a doubt."}, "known_errors": ["Where 17 saddles from the same search were set against experiments, mostly for small molecules on silicon and metals, r²SCAN+rVV10's energy from the gas was off by 0.38 eV on average (70% of their mean size), and too low in 16. Against seven measured activation energies of eliminations from silanes, halodisilanes and germanes in the gas, r²SCAN+rVV10 with zero-point terms was off by 0.18 eV on average (8%), and missed our mark on the changes between like reactions (0.28 eV off, or about 100% of their mean size). On those molecules ωB97M-V (7%) and CCSD(T) (5%) met our marks. The highest step of one atom's removal didn't predict the measured activation energies of eight whole etches of Si and SiO₂, and missed our mark. Three of those, all by halogens or their atoms, had a stage for which no path to a stable product was found, and the other five were off by 0.8 eV on average (about 80%).", "In a random 44 steps with a whole barrier, a harder search from another seed moved that by a mean 0.04 eV (3%), and lowered no highest saddle by over 0.05 eV, but in two it found only a barrier 0.3 or 0.5 eV (5 or 48%) higher. Of eight with a partial or stray path, it lowered one by 1.05 eV (75% of those barriers' mean). Of 11 with no barrier, it gave a saddle in one. ", "Energies are electronic ones, extrapolated to no smearing, with no zero-point, thermal or entropy terms and no spin–orbit coupling. They hold for this slab and coverage, and the slab's size wasn't varied for this case."], "doubts": ["This is the flat monohydride, whereas a wafer that was last cleaned in HF is rougher and richer in H."], "reacting_bonds": {"mechanism_searched": "The reacting Si atom gains F, and the Si atom from which it parts gains H. The proton goes by way of H₂O, which takes it and gives up one of its own.", "site_and_mechanism": "by a relay", "bonds_to_form": ["Si49–F81", "O83–H82", "Si52–H84"], "bonds_to_break": ["F81–H82", "O83–H84", "Si49–Si52"]}, "outcome": "One saddle was found on the path.", "values": [{"quantity": "barrier", "definition": "The energy of the saddle less that of the adsorbed complex. The path itself starts 0.21 eV above the latter, and no barrier between those two was calculated.", "eV": {"r²SCAN+rVV10": 1.09, "HSE06-D3(BJ)": 1.13, "rev-vdW-DF2": 1.09, "RPBE": 1.19, "ωB97M-V": 1.21}, "agreement": "The slab's 4 methods with dispersion span 0.12 eV, or 11% of r²SCAN+rVV10's value.", "zero_point_term_to_add_eV": {"r²SCAN+rVV10": -0.05}}, {"quantity": "saddle's energy from the gas", "definition": "The energy of the saddle less that of the reactants apart. It's negative where the saddle lies below the gas's level.", "eV": {"r²SCAN+rVV10": 0.17, "HSE06-D3(BJ)": 0.34, "rev-vdW-DF2": 0.29, "RPBE": 1.14, "ωB97M-V": 0.35}, "agreement": "The slab's 4 methods with dispersion agree on the sign, and span 0.18 eV, or 106% of r²SCAN+rVV10's value. RPBE, without dispersion, has the same sign as r²SCAN+rVV10.", "zero_point_term_to_add_eV": {"r²SCAN+rVV10": 0.12}}, {"quantity": "reverse barrier", "definition": "The energy of the saddle less that of the path's end.", "eV": {"r²SCAN+rVV10": 1.99, "HSE06-D3(BJ)": 1.92, "rev-vdW-DF2": 1.91, "RPBE": 2.03, "ωB97M-V": 2.22}, "agreement": "The slab's 4 methods with dispersion span 0.31 eV, or 16% of r²SCAN+rVV10's value.", "zero_point_term_to_add_eV": {"r²SCAN+rVV10": 0.03}}, {"quantity": "adsorption energy", "definition": "The energy of the adsorbed complex less that of the reactants apart. It's negative where the gas binds, before it reacts. Only places near the reacting sites were searched.", "eV": {"r²SCAN+rVV10": -0.91, "HSE06-D3(BJ)": -0.79, "rev-vdW-DF2": -0.8, "RPBE": -0.06, "ωB97M-V": -0.86}, "agreement": "The slab's 4 methods with dispersion agree on the sign, and span 0.12 eV, or 13% of r²SCAN+rVV10's value. RPBE, without dispersion, has the same sign as r²SCAN+rVV10.", "zero_point_term_to_add_eV": {"r²SCAN+rVV10": 0.17}}, {"quantity": "reaction energy", "definition": "The energy of the products apart less that of the reactants apart. It's negative where the step releases energy. The surface after was relaxed from this path's end, and may not be in its lowest form.", "eV": {"r²SCAN+rVV10": -1.59, "HSE06-D3(BJ)": -1.38, "rev-vdW-DF2": -1.43, "RPBE": -0.97, "ωB97M-V": -1.64}, "agreement": "The slab's 4 methods with dispersion agree on the sign, and span 0.26 eV, or 16% of r²SCAN+rVV10's value. RPBE, without dispersion, has the same sign as r²SCAN+rVV10.", "zero_point_term_to_add_eV": {"r²SCAN+rVV10": 0.03}}, {"quantity": "reaction energy before anything leaves", "definition": "The energy of the path's end less that of the reactants apart.", "eV": {"r²SCAN+rVV10": -1.82, "HSE06-D3(BJ)": -1.58, "rev-vdW-DF2": -1.62, "RPBE": -0.9, "ωB97M-V": -1.87}, "agreement": "The slab's 4 methods with dispersion agree on the sign, and span 0.29 eV, or 16% of r²SCAN+rVV10's value. RPBE, without dispersion, has the same sign as r²SCAN+rVV10.", "zero_point_term_to_add_eV": {"r²SCAN+rVV10": 0.09}}, {"quantity": "desorption energy of what leaves", "definition": "The energy of the products apart less that of the path's end. It includes the surface's relaxation afterwards, and no barrier to it was searched for.", "eV": {"r²SCAN+rVV10": 0.23, "HSE06-D3(BJ)": 0.19, "rev-vdW-DF2": 0.19, "RPBE": -0.07, "ωB97M-V": 0.23}, "agreement": "The slab's 4 methods with dispersion agree on the sign, and span 0.04 eV, or 17% of r²SCAN+rVV10's value. RPBE, without dispersion, has the opposite sign to r²SCAN+rVV10.", "zero_point_term_to_add_eV": {"r²SCAN+rVV10": -0.06}}], "rate_constants": {"about": "log₁₀ of rates in s⁻¹ over one saddle at one site, by harmonic transition-state theory. Each takes its method's energies, and r²SCAN+rVV10's quantum vibrations of the atoms that the zero-point terms cover, with those under 50 cm⁻¹ raised to that. The spread is that of the methods with dispersion. It isn't the whole error, since tunnelling, other paths, anharmonic motion and the other atoms' entropy are left out. None is given where a barrier is too low for the theory, or from a molecule that the method binds by under 3kT. They haven't been checked against measurements, and aren't rates of growth or etching.", "tables": [{"of": "From the adsorbed complex over the saddle. The molecule can desorb instead, so this doesn't rank gases by how readily they react.", "rates": [{"celsius": 25, "log10_per_second": {"r²SCAN+rVV10": -5.3, "HSE06-D3(BJ)": -6.0, "rev-vdW-DF2": -5.3, "RPBE": null, "ωB97M-V": -7.4}, "spread_in_decades": 2.1}, {"celsius": 250, "log10_per_second": {"r²SCAN+rVV10": 2.2, "HSE06-D3(BJ)": 1.8, "rev-vdW-DF2": 2.2, "RPBE": null, "ωB97M-V": 1.0}, "spread_in_decades": 1.2}, {"celsius": 600, "log10_per_second": {"r²SCAN+rVV10": 6.1, "HSE06-D3(BJ)": 5.9, "rev-vdW-DF2": 6.1, "RPBE": null, "ωB97M-V": 5.4}, "spread_in_decades": 0.7}]}, {"of": "Backwards from the path's end over the saddle. The molecule can desorb instead, so this doesn't rank gases by how readily they react.", "rates": [{"celsius": 25, "log10_per_second": {"r²SCAN+rVV10": -22.6, "HSE06-D3(BJ)": -21.3, "rev-vdW-DF2": -21.2, "RPBE": null, "ωB97M-V": -26.5}, "spread_in_decades": 5.3}, {"celsius": 250, "log10_per_second": {"r²SCAN+rVV10": -8.2, "HSE06-D3(BJ)": null, "rev-vdW-DF2": null, "RPBE": null, "ωB97M-V": -10.4}}]}]}, "notes": ["A separate search over sites and conformers found no product of this equation alone that lies more than 0.05 eV below this path's."], "states": {"about": "All of these are r²SCAN+rVV10's, unless a key names another method. An atom's number is its place in the cell, and a bonded neighbour is any atom within about 1.3 times the sum of the covalent radii, which at a saddle can be a mere contact. Energies count from the surface before the step, with any arriving gas far away. An imaginary wavenumber is from DFT's curvature along a direction that the optimiser's model gave, so its size is a lower limit. Stiff vibrations are the harmonic ones above 1300 cm⁻¹, of the atoms around the reacting bonds alone. Bader's charges are left out where their basins were doubtful, and on a slab with covalent bonds between like atoms, where their signs can mislead. Löwdin's are on another scale, and are too positive by the electrons that their orbitals miss, as their mean shows. A slab's gap and edges are those of the whole thin slab at its k-points, surface states and underside included, so they aren't the material's own. Those points omit Γ, so they can overstate even the slab's gap, and serve only to compare states. Where a molecule has no bound empty level, its LUMO is a state of its box. The dipole is the whole cell's, and is positive where its positive end is on top.", "in_order": [{"state": "the surface before the step", "is": "a minimum", "lengths_Å": {"Si49–Si52": 2.41}, "stiff_vibrations_per_cm": [2160], "bonded_neighbours_Å": {"Si49": "F80 1.61, Si41 2.35, Si52 2.41, Ge48 2.39", "Si52": "H75 1.49, Si44 2.35, Si43 2.36, Si49 2.41"}, "loewdin_charges_e": {"Si49": 0.72, "Si52": 0.12, "mean of all atoms": 0.04}, "gap_eV": {"r²SCAN+rVV10": 1.65, "HSE06-D3(BJ)": 2.08}, "band_edges_from_the_vacuum_eV": {"r²SCAN+rVV10": {"highest_filled": -5.41, "lowest_empty": -3.76}, "HSE06-D3(BJ)": {"highest_filled": -5.66, "lowest_empty": -3.58}}, "dipole_e_Å": -0.09}, {"state": "the first arriving gas", "is": "a molecule of HF", "lengths_Å": {"F81–H82": 0.92}, "stiff_vibrations_per_cm": [4095], "bonded_neighbours_Å": {"F81": "H82 0.92", "H82": "F81 0.92"}, "loewdin_charges_e": {"F81": -0.46, "H82": 0.53, "mean of all atoms": 0.04}, "homo_lumo_gap_eV": {"r²SCAN+rVV10": 9.73, "HSE06-D3(BJ)": 10.74}}, {"state": "the second arriving gas", "is": "a molecule of H₂O", "lengths_Å": {"O83–H84": 0.96}, "stiff_vibrations_per_cm": [1643, 3811, 3912], "bonded_neighbours_Å": {"O83": "H84 0.96, H85 0.96", "H84": "O83 0.96"}, "loewdin_charges_e": {"O83": -0.73, "H84": 0.43, "mean of all atoms": 0.04}, "homo_lumo_gap_eV": {"r²SCAN+rVV10": 7.22, "HSE06-D3(BJ)": 7.97}}, {"state": "the adsorbed complex", "is": "a minimum off the path, the lowest that was found with the gas whole, which may lie at another site", "energy_eV": -0.91, "lengths_Å": {"O83–H82": 1.5, "F81–H82": 0.98, "O83–H84": 0.97, "H85–F80": 1.86, "F81–Si56": 2.78}, "stiff_vibrations_per_cm": [1649, 2160, 2888, 3662, 3747], "bonded_neighbours_Å": {"Si56": "H79 1.49, Si47 2.35, Si51 2.39, Ge48 2.40", "F80": "Si49 1.64", "F81": "H82 0.98", "H82": "F81 0.98", "O83": "H84 0.97, H85 0.97", "H84": "O83 0.97", "H85": "O83 0.97"}, "loewdin_charges_e": {"Si56": 0.22, "F80": -0.48, "F81": -0.48, "H82": 0.45, "O83": -0.65, "H84": 0.42, "H85": 0.42, "mean of all atoms": 0.04}, "gap_eV": {"r²SCAN+rVV10": 1.64, "HSE06-D3(BJ)": 2.07}, "dipole_e_Å": 0.0}, {"state": "the path's start", "is": "a minimum", "energy_eV": -0.71, "lengths_Å": {"Si49–F81": 3.26, "O83–H82": 1.61, "Si52–H84": 3.55, "F81–H82": 0.96, "O83–H84": 0.96, "Si49–Si52": 2.41}}, {"state": "the saddle", "is": "a saddle", "energy_eV": 0.17, "lengths_Å": {"Si49–F81": 1.67, "O83–H82": 1.01, "Si52–H84": 2.09, "F81–H82": 1.53, "O83–H84": 1.05, "Si49–Si52": 3.29}, "angles_deg": {"H82–F81–Si49": 128, "Si52–Si49–F81": 77, "F81–H82–O83": 158, "H84–O83–H82": 98, "O83–H84–Si52": 151, "Si49–Si52–H84": 80}, "imaginary_wavenumber_per_cm": 375, "stiff_vibrations_per_cm": [1589, 1615, 1923, 2336, 3004, 3390], "bonded_neighbours_Å": {"Si49": "F80 1.63, F81 1.67, Si41 2.33, Ge48 2.38", "Si52": "H75 1.54, Si43 2.33, Si44 2.33", "F81": "Si49 1.67", "H82": "O83 1.01", "O83": "H85 0.99, H82 1.01, H84 1.05", "H84": "O83 1.05"}, "loewdin_charges_e": {"Si49": 1.1, "Si52": -0.25, "F81": -0.47, "H82": 0.45, "O83": -0.48, "H84": 0.38, "mean of all atoms": 0.04}, "gap_eV": {"r²SCAN+rVV10": 1.67, "HSE06-D3(BJ)": 2.08}, "dipole_e_Å": 0.37}, {"state": "the path's end", "is": "a minimum", "energy_eV": -1.82, "lengths_Å": {"Si49–F81": 1.61, "O83–H82": 0.96, "Si52–H84": 1.48, "F81–H82": 1.96, "O83–H84": 2.66, "Si49–Si52": 4.18}, "stiff_vibrations_per_cm": [1632, 2168, 2262, 3776, 3883], "bonded_neighbours_Å": {"Si49": "F80 1.61, F81 1.61, Si41 2.34, Ge48 2.37", "Si52": "H84 1.48, H75 1.49, Si43 2.35, Si44 2.35", "F81": "Si49 1.61", "H82": "O83 0.96", "O83": "H85 0.96, H82 0.96", "H84": "Si52 1.48"}, "loewdin_charges_e": {"Si49": 1.23, "Si52": 0.28, "F81": -0.47, "H82": 0.41, "O83": -0.72, "H84": -0.05, "mean of all atoms": 0.04}, "gap_eV": {"r²SCAN+rVV10": 1.71, "HSE06-D3(BJ)": 2.14}, "dipole_e_Å": 0.07}, {"state": "the surface after the step", "is": "a minimum", "lengths_Å": {"Si49–F81": 1.6, "Si52–H84": 1.48, "Si49–Si52": 4.17}, "stiff_vibrations_per_cm": [2167, 2239], "bonded_neighbours_Å": {"Si49": "F81 1.60, F80 1.61, Si41 2.34, Ge48 2.37", "Si52": "H84 1.48, H75 1.49, Si43 2.35, Si44 2.35", "F81": "Si49 1.60", "H84": "Si52 1.48"}, "loewdin_charges_e": {"Si49": 1.25, "Si52": 0.27, "F81": -0.47, "H84": -0.03, "mean of all atoms": 0.04}, "gap_eV": {"r²SCAN+rVV10": 1.71, "HSE06-D3(BJ)": 2.14}, "band_edges_from_the_vacuum_eV": {"r²SCAN+rVV10": {"highest_filled": -5.41, "lowest_empty": -3.7}, "HSE06-D3(BJ)": {"highest_filled": -5.67, "lowest_empty": -3.53}}, "dipole_e_Å": -0.09}, {"state": "the leaving gas", "is": "a molecule of H₂O", "lengths_Å": {"O83–H82": 0.96}, "stiff_vibrations_per_cm": [1642, 3811, 3913], "bonded_neighbours_Å": {"H82": "O83 0.96", "O83": "H82 0.96, H85 0.96"}, "loewdin_charges_e": {"H82": 0.43, "O83": -0.73, "mean of all atoms": 0.04}, "homo_lumo_gap_eV": {"r²SCAN+rVV10": 7.22, "HSE06-D3(BJ)": 7.97}}]}, "structures": {"about": "Positions in Å of the reacting groups and the atoms that hold them, with the vacuum along +z. The minima and saddles are r²SCAN+rVV10's. The slab is periodic in its plane, so two bonded atoms may be printed a cell apart.", "the path's start": "Si41 4.17 6.73 13.76; Si43 4.00 1.43 13.71; Si44 6.73 4.14 13.76; Ge48 1.42 4.02 13.75; Si49 3.26 4.93 14.98; Si52 4.93 3.19 14.96; H75 5.27 2.72 16.33; F80 2.78 5.32 16.46; F81 5.60 5.27 17.22; H82 6.24 4.64 17.55; O83 7.37 3.57 17.99; H84 7.17 2.69 17.67; H85 8.21 3.81 17.58", "the saddle": "Si41 4.17 6.76 13.69; Si43 4.03 1.40 13.75; Si44 6.71 4.09 13.71; Ge48 1.42 3.99 13.80; Si49 2.74 5.52 15.05; Si52 5.00 3.13 14.97; H75 5.82 2.45 16.08; F80 1.58 6.60 15.41; F81 3.19 5.38 16.66; H82 4.60 5.25 17.23; O83 5.48 4.81 17.47; H84 5.41 3.97 16.84; H85 6.22 5.34 17.10", "the path's end": "Si41 4.17 6.78 13.74; Si43 4.03 1.38 13.72; Si44 6.76 4.12 13.77; Ge48 1.37 4.01 13.74; Si49 2.62 5.56 15.01; Si52 5.55 2.58 15.06; H75 6.54 1.58 15.56; F80 1.58 6.63 15.61; F81 3.21 4.90 16.35; H82 4.83 5.22 17.41; O83 5.78 5.31 17.51; H84 4.87 3.16 16.25; H85 5.90 6.03 18.14"}, "run_times": ["r²SCAN+rVV10 relaxation, with the learned potential PET-MAD choosing the steps, 11 runs (80 to 85 atoms): 33 to 143 s each on 16 vCPUs (AMD EPYC, Intel Xeon).", "r²SCAN+rVV10 single point, with a search for lower electronic states, 14 runs (80 to 85 atoms): 50 to 155 s each on 16 vCPUs (AMD EPYC, Intel Xeon).", "search for the step's paths with the learned potential PET-MAD and D3(BJ) (85 atoms): 2,713 s on 16 vCPUs (AMD EPYC).", "starts for a second search with the learned potential PET-MAD and D3(BJ) (85 atoms): 191 s on 8 vCPUs (AMD EPYC).", "searches for saddles and their ends with a learned potential, and not DFT (85 atoms): 75 s on one shared H100.", "single points on a second search's paths with the learned potential PET-MAD and D3(BJ) (85 atoms): 78 s on 4 vCPUs (AMD EPYC).", "r²SCAN+rVV10 relaxation of a molecule in the DFT code, with the learned potential PET-MAD choosing the steps, 3 runs (2 to 3 atoms): 11 to 22 s each on 8 vCPUs (AMD EPYC, Intel Xeon).", "r²SCAN+rVV10 single point of a molecule in the DFT code, with a search for lower electronic states, 3 runs (2 to 3 atoms): 12 to 19 s each on 8 vCPUs (AMD EPYC).", "r²SCAN+rVV10 search for saddles and their ends in the DFT code, with the learned potential PET-MAD choosing the steps (85 atoms): 1,152 s on 16 vCPUs (AMD EPYC).", "search for the lowest product with the learned potential PET-MAD and D3(BJ), 2 runs (82 to 85 atoms): 128 to 234 s each on 16 vCPUs (AMD EPYC).", "first guesses at the step's saddles with the learned potential PET-MAD and D3(BJ) (82 atoms): 233 s on 16 vCPUs (AMD EPYC).", "relaxations with a learned potential, and not DFT (82 atoms): 24 s on one shared H100.", "checks of the proposed structures with the learned potential PET-MAD and D3(BJ) (82 atoms): 14 s on 8 vCPUs (AMD EPYC).", "rev-vdW-DF2 single point of a molecule in the DFT code, with a search for lower electronic states, 3 runs (2 to 3 atoms): 9 to 14 s each on 8 vCPUs (AMD EPYC).", "RPBE single point of a molecule in the DFT code, with a search for lower electronic states, 3 runs (2 to 3 atoms): 6 to 11 s each on 8 vCPUs (AMD EPYC).", "HSE06-D3(BJ) single point of a molecule in the DFT code, with a search for lower electronic states, 3 runs (2 to 3 atoms): 12 to 15 s each on 8 vCPUs (AMD EPYC).", "ωB97M-V single point of a molecule in the DFT code, with a search for lower electronic states, 3 runs (2 to 3 atoms): 30 to 38 s each on 8 vCPUs (AMD EPYC).", "rev-vdW-DF2 single point, with a search for lower electronic states (80 atoms): 38 s on 16 vCPUs (AMD EPYC).", "RPBE single point, with a search for lower electronic states (80 atoms): 64 s on 16 vCPUs (Intel Xeon).", "HSE06-D3(BJ) single point, with a search for lower electronic states (80 atoms): 15 s on one H200.", "ωB97M-V single point, with a search for lower electronic states (80 atoms): 33 s on one H200.", "rev-vdW-DF2 single points on 4 structures in the DFT code, with a search for lower electronic states (85 atoms): 156 s on 16 vCPUs (AMD EPYC).", "RPBE single points on 4 structures in the DFT code, with a search for lower electronic states (85 atoms): 268 s on 16 vCPUs (Intel Xeon).", "HSE06-D3(BJ) single points on 4 structures in the DFT code, with a search for lower electronic states (85 atoms): 85 s on one H100.", "ωB97M-V single points on 4 structures in the DFT code, with a search for lower electronic states (85 atoms): 172 s on one H100.", "r²SCAN+rVV10 force constants by finite differences in the DFT code, 5 runs (80 to 85 atoms): 489 to 975 s each on 16 vCPUs (AMD EPYC, Intel Xeon).", "r²SCAN+rVV10 force constants by finite differences in the DFT code, 3 runs (2 to 3 atoms): 25 to 44 s each on 8 vCPUs (AMD EPYC)."]}